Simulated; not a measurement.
{"formula": "TmNi4Cd", "space_group": "F-43m", "property": "orbital make-up of the electronic states", "method": {"name": "r²SCAN, with Löwdin's projections of the states", "program": "our DFT code", "known_error": "In our tests on 61 crystals, our DFT code and VASP agreed within 0.05 eV on a centre and 1 point on a share nine times in ten, but another choice of orbitals often changes a share by 10 to 60% of itself, and typically moves a centre by 0.1 eV, or by 0.3 for an early metal's d and 0.7 for a metal's p."}, "notes": ["Our DFT code projects the states on free atoms' orbitals, made orthogonal by Löwdin's method, and our own script averages over energy, so counts and shares are approximate.", "A shell's centre is the mean energy of the middle 80% of its filled states, over all its element's atoms, and its marks are the means around their 10% and 90% points. Its count includes its share of the bonds, so a formally empty shell has one too.", "In our tests against measurement (in arXiv:1505.05245 and arXiv:2007.11150), r²SCAN put the d states of Zn and Cd 1.6 to 3.2 eV too high.", "Energies are from the Fermi level, and states are counted down to −12 eV, or −17 for Tm 5d and Cd 4d. A shell may have gaps between its marks, so its centre is a mean and needn't be a level. Weight in a distant band can pull a mark far out, and the centre too.", "Densities of states are of both spins, and are converged to about 5%, except beside narrow peaks and in dips. Those at the Fermi level are averaged over about 0.1 eV, so beside a steep edge they take in its tail.", "The rest of the states lies in shells that aren't named, such as most elements' outer s, or in no orbital, as between the atoms. Most metals' empty p shells aren't projected on, so their neighbours' counts and shares take in part of that weight.", "The d shell of Tm is wide enough to take in part of the neighbours' states, so its weight in the filled states and at the Fermi level can be too high.", "The remaining notes are on the crystal's structure and ground state.", "Tm is calculated as trivalent, with its 4f electrons held in the core, so their moment and levels are left out. Its PAW file is pslibrary's, regenerated with an added f projector that was set by agreement with VASP."], "caution": "The crystal's structure or ground state is in some doubt; see the notes after the results.", "structure": {"cell": {"a": 6.914}, "sites": [["Tm", "4a", 0, 0, 0], ["Ni", "16e", 0.6241, 0.6241, 0.6241], ["Cd", "4c", 0.25, 0.25, 0.25]], "relaxed_in": "r²SCAN", "starting_structure": "a calculated one from the Materials Project"}, "values": {"filled_shells": {"Tm 5d": {"electrons_per_atom": 2.7, "centre_eV": -2.69, "lower_mark_eV": -5.6, "upper_mark_eV": -0.7}, "Ni 3d": {"electrons_per_atom": 8.9, "centre_eV": -1.76, "lower_mark_eV": -3.2, "upper_mark_eV": -0.6}, "Cd 4d": {"electrons_per_atom": 9.9, "centre_eV": -9.15, "lower_mark_eV": -9.2, "upper_mark_eV": -9.1}}, "states_at_the_fermi_level_per_eV_per_atom": 0.66, "mean_states_per_eV_per_atom_in_ranges_from_the_fermi_level": {"−1.5 to 0 eV": 1.87, "−0.3 to 0 eV": 0.87, "0 to 0.3 eV": 0.56, "0 to 1.5 eV": 0.52}, "shares_at_the_fermi_level_percent": {"Ni 3d": 83, "Tm 5d": 5, "the rest": 12}, "states_at_the_fermi_level_per_eV_per_atom_of_its_element": {"Tm 5d": 0.2, "Ni 3d": 0.81, "Cd 4d": 0.006}}, "ground_state": {"method": "r²SCAN", "program": "our DFT code", "energy_above_hull_meV_per_atom": 0, "magnetic_order_without_4f_moments": "none", "kind_of_order_is_decided_in_this_method": false}, "notes_on_the_results": {"notes": ["Within 1.5 eV of the Fermi level the density of states, per eV and atom and averaged over about 0.1 eV, is highest (3.57) at −0.90 eV. It stays above half of that from −1.13 to −0.58 eV. Within 1.5 eV of the Fermi level it is lowest (0.34) at the upper end of that range.", "The remaining notes are on the crystal's structure and ground state.", "A rougher run with a net moment of 1 μB held in the primitive cell lay 6.0 meV per atom lower, so a state with moments probably lies lower."]}, "run_times": {"this_property": ["Our DFT code, r²SCAN single point with density of states (6 atoms, 9×9×9 k-mesh, 17×17×17 k-mesh for the density of states): 29 s on 4 vCPUs (AMD EPYC)."]}}